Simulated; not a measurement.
{"formula": "SnV2(PO4)3", "space_group": "C2", "property": "orbital make-up of the electronic states", "method": {"name": "r²SCAN+U (U = 1 eV on V), with Löwdin's projections of the states", "program": "our DFT code", "known_error": "In our tests on eleven compounds of Cr to Ni, VASP's U, which acts on other orbitals than our DFT code's, gave the d states 1 to 9 points more of the valence edge, in one made the lowest empty state another band's, and moved the d states' centre up by up to 0.4 eV and the anion's p down by up to 0.6 in the five where those were compared, while another choice of orbitals often changes a share by 10 to 60% of itself."}, "notes": ["Our DFT code projects the states on free atoms' orbitals, made orthogonal by Löwdin's method, and our own script averages over energy, so counts and shares are approximate.", "A shell's centre is the mean energy of the middle 80% of its filled states, over all its element's atoms, and its marks are the means around their 10% and 90% points. Its count includes its share of the bonds, so a formally empty shell has one too.", "What a shell has below the lowest energy that is counted, as in the 2s bands of N, O and F, is left out, so its count can be short.", "Energies are from the valence-band top, and states are counted down to −12 eV, or −17 for Sn 5s. A shell may have gaps between its marks, so its centre is a mean and needn't be a level. Weight in a distant band can pull a mark far out, and the centre too.", "The U lowers the filled states of the shell that it acts on and raises the empty ones, so these figures depend on its size.", "The shares of the highest filled and the lowest empty state are means over any states that are degenerate with them. Those within 0.3 eV can differ, since a flatter band nearby can outweigh that state.", "The rest of the states lies in shells that aren't named, such as most elements' outer s, or in no orbital, as between the atoms. Most metals' empty p shells aren't projected on, so their neighbours' counts and shares take in part of that weight.", "These states are calculated without spin–orbit coupling, which would split Sn 5p.", "The remaining notes are on the crystal's structure and ground state.", "In our tests on oxides, the gap in r²SCAN with a U missed measured ones by 0.5 eV on average, and was about as often too wide as too narrow.", "r²SCAN+U can choose the wrong magnetic order, or give one to a crystal that really has none.", "With a U, an order of the d orbitals can distort a crystal far more than it really does."], "caution": "The crystal's structure or ground state is in some doubt; see the notes after the results.", "structure": {"cell": {"a": 14.648, "b": 8.392, "c": 9.064, "beta": 122.17}, "sites": [["Sn", "4c", 0.2331, 0, 0.196], ["V", "4c", 0.0956, 0.9971, 0.7904], ["V", "4c", 0.1027, 0.4957, 0.3121], ["P", "2a", 0, 0.7773, 0], ["P", "2b", 0, 0.7096, 0.5], ["P", "4c", 0.14, 0.3589, 0.9962], ["P", "4c", 0.1432, 0.1398, 0.4974], ["O", "4c", 0.0478, 0.4286, 0.8282], ["O", "4c", 0.0579, 0.0498, 0.3364], ["O", "4c", 0.0654, 0.6796, 0.1653], ["O", "4c", 0.0728, 0.6073, 0.4655], ["O", "4c", 0.0766, 0.8078, 0.6631], ["O", "4c", 0.0806, 0.8842, 0.9839], ["O", "4c", 0.129, 0.1373, 0.6517], ["O", "4c", 0.1382, 0.3194, 0.447], ["O", "4c", 0.1383, 0.3851, 0.1593], ["O", "4c", 0.1441, 0.1745, 0.9767], ["O", "4c", 0.2446, 0.4318, 0.0195], ["O", "4c", 0.2467, 0.5791, 0.4559]], "relaxed_in": "r²SCAN+U (U = 1 eV on V)", "starting_structure": "a calculated one from the Materials Project"}, "values": {"filled_shells": {"Sn 5s": {"electrons_per_atom": 1.8, "centre_eV": -4.26, "lower_mark_eV": -9.1, "upper_mark_eV": -1.5}, "Sn 5p": {"electrons_per_atom": 0.9, "centre_eV": -4.43, "lower_mark_eV": -8.5, "upper_mark_eV": -1.5}, "V 3d": {"electrons_per_atom": 3.0, "centre_eV": -3.29, "lower_mark_eV": -7.9, "upper_mark_eV": -0.1}, "P 3p": {"electrons_per_atom": 1.0, "centre_eV": -6.69, "lower_mark_eV": -8.1, "upper_mark_eV": -3.8}, "O 2p": {"electrons_per_atom": 5.0, "centre_eV": -4.51, "lower_mark_eV": -8.1, "upper_mark_eV": -2.0}}, "shares_within_0.3_eV_of_the_valence_band_top_percent": {"V 3d": 71, "O 2p": 25, "Sn 5p": 1, "P 3p": 1, "the rest": 2}, "shares_within_0.3_eV_of_the_conduction_band_bottom_percent": {"V 3d": 74, "O 2p": 21, "P 3p": 2, "the rest": 2}, "shares_of_the_highest_filled_state_percent": {"V 3d": 69, "O 2p": 26, "Sn 5p": 1, "Sn 5s": 1, "the rest": 2}, "shares_of_the_lowest_empty_state_percent": {"V 3d": 76, "O 2p": 18, "P 3p": 2, "Sn 5p": 1, "the rest": 3}, "other_spins_edge_below_the_valence_band_top_eV": 1.3, "other_spins_edge_above_the_conduction_band_bottom_eV": 0.9, "top_and_bottom_have_opposite_spins": false}, "ground_state": {"method": "r²SCAN+U", "program": "our DFT code", "energy_above_hull_meV_per_atom": 54, "magnetic_order": "ferromagnetic"}, "notes_on_the_results": {"notes": ["The remaining notes are on the crystal's structure and ground state.", "The crystal's relaxation began in space group R-3c with 36 atoms in the primitive cell, and didn't keep that symmetry.", "The electrons with a U may settle in several states, and this is the lowest that a search found in this cell."]}, "run_times": {"this_property": ["Our DFT code, r²SCAN+U single point with density of states (72 atoms, 48 k-points, 256-point k-mesh for the density of states, spin-polarised): 31 min on 16 vCPUs (AMD EPYC)."]}}